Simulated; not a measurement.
{"formula": "SrAl2GeO6", "space_group": "C2/c", "property": "spin–orbit splittings at the band edges", "method": {"name": "r²SCAN with spin–orbit coupling", "program": "dft", "known_error": "In our tests on 11 semiconductors with no atom heavier than tellurium, r²SCAN's split-off energies were typically 5% under the measured ones (in Carrier and Wei, arXiv:cond-mat/0403409), while its gaps are usually too narrow, and its spin splittings have had only one test against measurement (Sakano et al., arXiv:1205.3005)."}, "notes": ["The bands, and so the gap, were made self-consistent with spin–orbit coupling, with no atom moved.", "The crystal has an inversion, which with time reversal keeps every level twofold, so no band's spins are split.", "Coordinates of k are in the reciprocal axes of the conventional cell.", "The remaining notes are on the crystal's structure and ground state.", "The gap in r²SCAN is typically 20 to 30% too narrow, by our tests."], "values": {"r²SCAN_gap_without_the_coupling_eV": 4.49, "r²SCAN_gap_with_the_coupling_eV": 4.49, "valence_top_at": "zone-boundary point k = (0, 1, 0)", "conduction_bottom_at": "Γ", "valence_spin_splitting_meV": 0, "valence_spin_splitting_coefficient_α_eV_Å": 0, "conduction_spin_splitting_meV": 0, "conduction_spin_splitting_coefficient_α_eV_Å": 0}, "structure": {"cell": {"a": 9.625, "b": 10.931, "c": 5.618, "beta": 110.07}, "sites": [["Sr", "4e", 0, 0.1542, 0.25], ["Al", "8f", 0.2362, 0.08, 0.8419], ["Ge", "4e", 0, 0.6947, 0.25], ["O", "8f", 0.0779, 0.3739, 0.0439], ["O", "8f", 0.1354, 0.2117, 0.698], ["O", "8f", 0.179, 0.0229, 0.0849]], "relaxed_in": "r²SCAN", "starting_structure": "a calculated one from the Alexandria database"}, "ground_state": {"method": "r²SCAN", "program": "dft", "energy_above_hull_meV_per_atom": 60, "magnetic_order": "none"}, "notes_on_the_results": {"notes": ["Without the coupling, neither edge is a threefold level that lies clear of the other bands, so no split-off energy is given."]}, "run_times": {"this_property": ["r²SCAN+SOC single point with band energies (20 atoms, 36 k-points, with a search for the band edges over many further k-points): 16 s on 16 vCPUs (AMD EPYC)."]}}